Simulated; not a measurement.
{"material": "amorphous Ti₀.₇Hf₀.₃O₁.₇₁N₀.₁₉ on 4H-SiC", "family": "amorphous insulators on GaN and silicon carbide", "design": {"channel": "4H-SiC", "host": "Ti", "guest": "Hf", "share": 0.3, "nitrogen": 0.1}, "what": "one cell of amorphous Ti₀.₇Hf₀.₃O₁.₇₁N₀.₁₉", "formula": "Hf11Ti25N6O63", "method": "Quenched from the melt with the learned potential PET-MAD, which also gave the vibrations, and relaxed with its cell in r²SCAN (our DFT code). The gap with vibrations is from one snapshot, so its difference from the gap at rest is noisy. A gap is at Γ. It passes over one filled level for every 20 anions, and up to as many empty ones that are spread over fewer than ten atoms. The number of empty levels that are passed over is 1 in r²SCAN, 1 in HSE06, and in dielectric-dependent PBE0 1 at rest and 3 in the snapshot. So those four gaps may not all end on the same level. With 1 empty level passed over in each, and the same filled ones, the gaps would be 2.95, 4.00, 4.35 and 4.06 eV. Our DFT code is version 0.2.0, and VASP is version 6.6.1, in our patched build r10. PET-MAD gives forces in two ways, as the gradient of its energy and by a quicker direct prediction, which needn't agree with it. This cell was quenched with the gradient, and the glasses in the method's own check against measurements with the direct forces. The optical permittivity is from r²SCAN in VASP.", "check_against_measurements": {"summary": "Barriers for holes were compared with 18 photoemission values from three groups, mostly of simple oxides on GaN. A change of insulator within one group's values was 0.63 eV off, against 1.03 eV for predicting no change, but among the metal oxides alone it was hardly better than predicting no change. Barriers for electrons failed the same check (1.6 eV off, no better than no change), and oxynitrides, the interface's own dipole and the other properties are unchecked.", "properties": {"barrier for holes": {"bar": "missed, with an error in a change of 0.63 eV, where 0.5 was allowed and predicting no change gives 1.03", "least_change_taken_as_resolved": "0.65 eV"}}, "failed": {"barrier for electrons": "an error in a change of 1.63 eV, against a bar of 0.50 and 1.60 for predicting no change"}}, "known_limit": "Against 12 measured cases on GaN and SiC, ten of this method's conduction edges were within about 0.8 eV, as often high as low. MgO's was about 3 eV too low, and that of an oxide of Al and Ti 1.5 eV too high. So a change in the barrier for electrons between insulators was no better than predicting none.", "caveats": ["By our own rule, a cell is partly crystallised if its cations' strongest Bragg peak is over half a perfect crystal's. Glassy ones have 0.15 to 0.4 of it, and some lie between.", "The hybrid's gaps of these glasses can miss those of real films by about 2 eV either way. Silica's is 9.9 eV against a measured 8.9 (Afanas'ev and Stesmans, 2000), and MgO's barriers on GaN are 2.3 eV for holes and 0.1 for electrons, against a measured 1.2 and 2.8 (Supardan and colleagues, 2019)."], "quench_ps": 14.7, "partly_crystallised": false, "density_g_cm3": 5.238, "optical_permittivity_zz": 4.948, "gap_ev": {"r2scan": 2.951, "hse06": 4.005, "dielectric_dependent_pbe0": 4.348, "dielectric_dependent_pbe0_with_vibrations": 4.262}, "cations": {"Hf": {"anions_around": 6.455, "median_bond_angstrom": 2.106}, "Ti": {"anions_around": 5.32, "median_bond_angstrom": 1.937}}, "largest_force_left_ev_angstrom": 0.031, "structure_from_learned_potential": {"lattice_angstrom": [[11.076, 0.0, 0.0], [0.0, 11.076, 0.0], [0.0, 0.0, 11.076]], "sites_fractional": [["O", 0.7832, 0.7646, 0.5944], ["O", 0.0149, 0.6519, 0.4737], ["O", 0.1195, 0.9421, 0.7948], ["O", 0.5533, 0.6603, 0.6874], ["O", 0.4159, 0.473, 0.6478], ["O", 0.7858, 0.5916, 0.4535], ["Ti", 0.6534, 0.35, 0.1516], ["Ti", 0.399, 0.6447, 0.2789], ["Ti", 0.3275, 0.2579, 0.1476], ["Hf", 0.8286, 0.1843, 0.6492], ["Hf", 0.3834, 0.8195, 0.9755], ["Hf", 0.2614, 0.3523, 0.8351], ["Ti", 0.1082, 0.037, 0.1663], ["N", 0.7616, 0.9078, 0.0889], ["O", 0.6101, 0.4778, 0.0512], ["O", 0.5904, 0.4855, 0.4812], ["Ti", 0.041, 0.373, 0.5661], ["N", 0.6949, 0.9393, 0.344], ["O", 0.7264, 0.2624, 0.044], ["Ti", 0.4177, 0.1186, 0.7914], ["O", 0.3638, 0.52, 0.4095], ["O", 0.9969, 0.4608, 0.1933], ["Ti", 0.6553, 0.6958, 0.8396], ["Hf", 0.4293, 0.5243, 0.0276], ["O", 0.042, 0.0654, 0.9685], ["O", 0.7439, 0.4827, 0.2398], ["O", 0.5634, 0.1091, 0.9155], ["O", 0.5999, 0.8747, 0.5462], ["O", 0.2496, 0.124, 0.0977], ["Ti", 0.1764, 0.7919, 0.7013], ["Ti", 0.6906, 0.6147, 0.1347], ["Ti", 0.8758, 0.7988, 0.0517], ["O", 0.0379, 0.7142, 0.7297], ["Ti", 0.6977, 0.2061, 0.884], ["O", 0.3153, 0.7674, 0.808], ["O", 0.7438, 0.6817, 0.9852], ["N", 0.3261, 0.6669, 0.0927], ["O", 0.5052, 0.6652, 0.9149], ["Ti", 0.2796, 0.4969, 0.5542], ["O", 0.8825, 0.4812, 0.954], ["O", 0.5296, 0.0865, 0.378], ["N", 0.2178, 0.887, 0.046], ["O", 0.6488, 0.1864, 0.7117], ["Ti", 0.0804, 0.3379, 0.2873], ["O", 0.2553, 0.1685, 0.8421], ["O", 0.3576, 0.3484, 0.0097], ["O", 0.9125, 0.847, 0.8939], ["Hf", 0.9287, 0.59, 0.3166], ["O", 0.9855, 0.9041, 0.1459], ["O", 0.6499, 0.8556, 0.8363], ["Hf", 0.4684, 0.367, 0.3589], ["O", 0.4379, 0.2882, 0.7808], ["O", 0.7639, 0.1138, 0.493], ["Ti", 0.1795, 0.7432, 0.1333], ["O", 0.3659, 0.9786, 0.8742], ["O", 0.9233, 0.4079, 0.4091], ["O", 0.3939, 0.0871, 0.6362], ["N", 0.929, 0.8957, 0.398], ["O", 0.6601, 0.3019, 0.3371], ["O", 0.5047, 0.2732, 0.1838], ["Ti", 0.7497, 0.4207, 0.43], ["O", 0.8817, 0.0091, 0.6759], ["O", 0.7755, 0.5995, 0.7541], ["O", 0.0645, 0.6572, 0.0303], ["O", 0.6636, 0.3936, 0.8199], ["O", 0.4306, 0.4833, 0.2117], ["Ti", 0.528, 0.9045, 0.4062], ["Ti", 0.3905, 0.1177, 0.4654], ["Ti", 0.6493, 0.9596, 0.9683], ["Ti", 0.028, 0.4975, 0.0265], ["O", 0.2074, 0.3631, 0.1932], ["O", 0.8309, 0.6971, 0.2007], ["Hf", 0.5641, 0.3509, 0.6577], ["Ti", 0.8399, 0.945, 0.2482], ["O", 0.4786, 0.2712, 0.5179], ["Hf", 0.9162, 0.644, 0.6265], ["O", 0.121, 0.4028, 0.9367], ["Hf", 0.1014, 0.8221, 0.3961], ["O", 0.5102, 0.7287, 0.3935], ["O", 0.183, 0.388, 0.6671], ["O", 0.7902, 0.0679, 0.8946], ["Hf", 0.6273, 0.6744, 0.5248], ["O", 0.1623, 0.8616, 0.5588], ["O", 0.8162, 0.1085, 0.2409], ["Ti", 0.3884, 0.6264, 0.7418], ["N", 0.2622, 0.6419, 0.626], ["O", 0.8592, 0.2725, 0.8051], ["O", 0.3709, 0.9579, 0.4369], ["O", 0.3388, 0.2333, 0.3414], ["O", 0.5203, 0.9043, 0.0503], ["O", 0.3358, 0.5202, 0.8628], ["Ti", 0.6925, 0.1191, 0.347], ["O", 0.7471, 0.3481, 0.5789], ["O", 0.1503, 0.3996, 0.4388], ["O", 0.9934, 0.2254, 0.5786], ["Ti", 0.95, 0.9901, 0.8449], ["Ti", 0.8231, 0.4403, 0.8088], ["Hf", 0.7978, 0.9274, 0.5174], ["O", 0.2719, 0.7439, 0.3031], ["O", 0.0623, 0.6975, 0.2595], ["O", 0.5539, 0.6762, 0.1793], ["O", 0.943, 0.4671, 0.6703], ["O", 0.0557, 0.1828, 0.2458], ["O", 0.1604, 0.9648, 0.2952], ["Ti", 0.2004, 0.0176, 0.9214]]}, "structure_after_r2scan": {"lattice_angstrom": [[11.021, 0.121, -0.344], [0.121, 11.093, 0.066], [-0.344, 0.066, 11.038]], "sites_fractional": [["O", 0.788, 0.7652, 0.5963], ["O", 0.0137, 0.6471, 0.4871], ["O", 0.1114, 0.9458, 0.7976], ["O", 0.5542, 0.6657, 0.6864], ["O", 0.4159, 0.482, 0.642], ["O", 0.778, 0.5976, 0.4471], ["Ti", 0.6416, 0.3476, 0.1532], ["Ti", 0.4087, 0.6432, 0.2719], ["Ti", 0.3321, 0.2552, 0.1301], ["Hf", 0.8307, 0.1897, 0.6491], ["Hf", 0.3828, 0.8182, 0.9762], ["Hf", 0.2616, 0.358, 0.8257], ["Ti", 0.1117, 0.035, 0.1607], ["N", 0.7603, 0.9006, 0.0931], ["O", 0.6149, 0.476, 0.044], ["O", 0.5851, 0.4908, 0.4851], ["Ti", 0.035, 0.3761, 0.564], ["N", 0.6849, 0.9476, 0.338], ["O", 0.7086, 0.2578, 0.0463], ["Ti", 0.4106, 0.1208, 0.7917], ["O", 0.3561, 0.5207, 0.3931], ["O", 0.0093, 0.4484, 0.2137], ["Ti", 0.6585, 0.6939, 0.8419], ["Hf", 0.4343, 0.5245, 0.0203], ["O", 0.0403, 0.0619, 0.9753], ["O", 0.7461, 0.4703, 0.241], ["O", 0.5604, 0.1057, 0.9056], ["O", 0.6016, 0.8808, 0.5448], ["O", 0.2536, 0.119, 0.0878], ["Ti", 0.1737, 0.7968, 0.6997], ["Ti", 0.698, 0.6065, 0.1365], ["Ti", 0.8794, 0.7941, 0.0644], ["O", 0.0428, 0.7154, 0.738], ["Ti", 0.7, 0.2046, 0.8822], ["O", 0.3166, 0.7711, 0.8034], ["O", 0.7492, 0.6751, 0.9893], ["N", 0.3308, 0.6619, 0.0906], ["O", 0.5068, 0.6658, 0.9133], ["Ti", 0.2764, 0.5066, 0.5437], ["O", 0.8943, 0.4658, 0.9702], ["O", 0.5171, 0.0951, 0.391], ["N", 0.2182, 0.8835, 0.0474], ["O", 0.6516, 0.1871, 0.7103], ["Ti", 0.1244, 0.3282, 0.2793], ["O", 0.2515, 0.1731, 0.8382], ["O", 0.3701, 0.3466, 0.9981], ["O", 0.9157, 0.8404, 0.9068], ["Hf", 0.9424, 0.5796, 0.3262], ["O", 0.9848, 0.9032, 0.1566], ["O", 0.6499, 0.8541, 0.8361], ["Hf", 0.4592, 0.3639, 0.3567], ["O", 0.4364, 0.2862, 0.7718], ["O", 0.7596, 0.1167, 0.4925], ["Ti", 0.1868, 0.7394, 0.1376], ["O", 0.3594, 0.9791, 0.8768], ["O", 0.9129, 0.4153, 0.4323], ["O", 0.3834, 0.0871, 0.633], ["N", 0.9221, 0.9022, 0.4007], ["O", 0.6468, 0.307, 0.3428], ["O", 0.4997, 0.2509, 0.187], ["Ti", 0.741, 0.4296, 0.4303], ["O", 0.8748, 0.0097, 0.682], ["O", 0.7806, 0.5977, 0.7609], ["O", 0.0715, 0.6382, 0.0452], ["O", 0.6686, 0.3934, 0.8183], ["O", 0.452, 0.4731, 0.2051], ["Ti", 0.523, 0.9108, 0.4036], ["Ti", 0.3756, 0.1167, 0.4677], ["Ti", 0.6459, 0.9574, 0.966], ["Ti", 0.0502, 0.4781, 0.042], ["O", 0.2048, 0.3746, 0.1482], ["O", 0.8403, 0.6843, 0.205], ["Hf", 0.5638, 0.3525, 0.6547], ["Ti", 0.8332, 0.9571, 0.2489], ["O", 0.4594, 0.2765, 0.5183], ["Hf", 0.9197, 0.6399, 0.6368], ["O", 0.1231, 0.4066, 0.9185], ["Hf", 0.0931, 0.8319, 0.394], ["O", 0.5136, 0.7347, 0.3892], ["O", 0.1871, 0.402, 0.6565], ["O", 0.7893, 0.0627, 0.9048], ["Hf", 0.6296, 0.6774, 0.5258], ["O", 0.1533, 0.8746, 0.5595], ["O", 0.8046, 0.119, 0.2451], ["Ti", 0.3925, 0.6308, 0.7364], ["N", 0.2608, 0.6522, 0.6155], ["O", 0.8606, 0.2641, 0.8143], ["O", 0.3641, 0.9587, 0.4354], ["O", 0.3107, 0.2485, 0.324], ["O", 0.5215, 0.9044, 0.049], ["O", 0.3382, 0.5236, 0.8536], ["Ti", 0.6785, 0.1226, 0.3454], ["O", 0.7419, 0.3479, 0.58], ["O", 0.1456, 0.4041, 0.4341], ["O", 0.9977, 0.2276, 0.5905], ["Ti", 0.944, 0.9839, 0.8529], ["Ti", 0.8325, 0.4362, 0.8196], ["Hf", 0.7945, 0.9306, 0.5212], ["O", 0.2873, 0.7493, 0.2922], ["O", 0.0738, 0.6928, 0.2738], ["O", 0.5618, 0.6709, 0.1784], ["O", 0.9461, 0.461, 0.6828], ["O", 0.0682, 0.1824, 0.2333], ["O", 0.1629, 0.9671, 0.299], ["Ti", 0.2, 0.023, 0.9212]]}, "run_times": ["r²SCAN and HSE06 on the channel's crystal in our DFT code (8 atoms): 8 s on 16 vCPUs (Intel Xeon).", "melt and quench of the insulator on the channel with PET-MAD, 10 runs (275 atoms): 586 to 1,307 s each on 16 vCPUs (AMD EPYC, Intel Xeon).", "r²SCAN relaxation of the stack in our DFT code, 10 runs (371 atoms): 174 to 463 s each on 16 vCPUs (AMD EPYC, Intel Xeon).", "melt, quench and vibrations of the glass with PET-MAD, on its energy's gradient, 6 runs (105 atoms): 2,500 to 2,729 s each on 4 vCPUs (Intel Xeon).", "r²SCAN relaxation of the glass in our DFT code, 6 runs (105 atoms): 163 to 326 s each on 16 vCPUs (AMD EPYC).", "levels of the glass in our DFT code, once with HSE06 and twice with dielectric-dependent PBE0, 6 runs (105 atoms): 352 to 493 s each on 16 vCPUs (AMD EPYC)."]}